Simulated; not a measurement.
{"property": "binding energies and charge levels of a defect pair", "host": "monoclinic HfO₂", "formula": "HfO2", "space_group": "P2_1/c", "defect": "Y on a site of Hf next to Y on a site of Hf", "symbol": "Y_Hf–Y_Hf", "method": "The defects' values and the gaps are calculated by DFT, and not measured. The main ones are the hybrid HSE06's, with PBE0's and r²SCAN's beside them where those were obtained. The program is the DFT code, a plane-wave PAW code, at 420 eV, with one mean-value k-point in each supercell. In every functional the cell is held at r²SCAN's lattice, and the host's sites and the distances between them are r²SCAN's. At each charge r²SCAN relaxed many starts in the small cell (sites, bonds made or broken, spins and random moves), and the best of those in the main cell. HSE06 then relaxed the best few at the charges that might be stable, with further starts where a carrier might settle on one atom. PBE0, whose gap is wider, relaxed HSE06's lowest states again. Charged cells have Kumagai and Oba's correction (Phys. Rev. B 89, 195205), by our own code, with the static permittivity. Band edges are the perfect crystal's in the same functional, a hybrid's from a coarse mesh plus r²SCAN's change to a fine one, and they aren't shifted to the measured gap. As a check of the size, r²SCAN's lowest structures were relaxed again in the large cell. There is no spin–orbit coupling, dispersion term or vibrational energy. Each run's spin is collinear and fixed. Open shells with no net spin were tried only on dangling bonds in a covalent crystal, or where some moments had turned over by themselves. Holes on separate anions were mostly tried only with parallel spins, so their net spin is undecided.", "known_error": "Against 60 measured levels of pairs, most of them in Si and none a deep one in an oxide, this method's HSE06 missed by 0.09 eV on average and by at most 0.42, so close levels or spins may be in the wrong order, and 14 of the 60 came out metastable or at or beyond a band's edge. Against 18 measured binding energies HSE06 missed by 0.21 eV on average and by at most 0.74, nearly always binding too strongly. Other functionals' values weren't checked against measurements. Levels in wide-gap oxides and nitrides are probably less sure, since they move with the share of exact exchange. The large cell moved about 95% of r²SCAN's levels and bindings by 0.09 eV or less, though it tends to move a layered host's further. Searching 61 defects again, with three times the random moves, found a lower state in HSE06 for 5 of them, by 0.2 to 0.5 eV, and at 7 of 183 stable charges.", "definitions": "The two parts are nearest neighbours of their kinds of site, and an interstitial lies beside its partner or on an atom beside it. A binding energy is the separate parts' energy less the pair's, so it's positive where they attract. At a fixed charge the parts share it in the cheapest way that their counted states allow, which may leave a hole (h⁺) or an electron (e⁻) to the crystal. At a given Fermi level each has its own stable charge, and electrons come and go at that level. A neutral defect is the lowest of its neutral state and its charged ones with their carriers given to the crystal, at the band's edge or self-trapped. Each charge has the lowest sites, shape and spin that were found for it, so a level may join states on unlike sites. Levels are thermodynamic. Stable charges, structures and unlabelled values are HSE06's. A level at or just beyond an edge is of a localised state, and may lie inside the real gap, above all where HSE06's is too narrow. Another functional's values are for the same charges, from its own valence band, and may lie outside its own gap. They're left out where no such state was obtained in it, or its lowest isn't counted. A state isn't counted if a carrier has over 30% of its weight spread on the far half of the atoms, so shallow, hydrogen-like levels are missing, and such a donor or acceptor shows as charged across the gap. Nor is one in which the host breaks down at an extreme charge, by joining its anions with more holes than the parts bring or by further atoms leaving their sites, though most that have a milder charge's shape do count, as do most pairs with v_O at +2. Such states weren't searched in full. A state's energy is its cell's less the perfect cell's, with its electrons exchanged at the valence band's top and no reservoir for its atoms. Its nearest atoms are in Å from its middle. An atom's moment is the spin in its share of the cell, which can be a neighbour's dangling bond's. A small v is a vacancy.", "notes_with_values_in_HSE06_unless_they_name_another_method": ["Some of these results are doubtful; see the notes after them."], "band_gap_eV": {"HSE06": 5.69, "PBE0": 6.45, "r2SCAN": 4.59}, "binding_energies": {"at_fixed_charge": [{"reaction": "Y_Hf(0) + Y_Hf(+1) → Y_Hf–Y_Hf(+1)", "binding_eV": {"HSE06": 0.43, "PBE0": 0.43}}, {"reaction": "Y_Hf(0) + Y_Hf(0) → Y_Hf–Y_Hf(0)", "doubt": "Undecided, since in HSE06 it would move by -0.7 eV with the rearranged states that aren't counted.", "binding_eV": {"HSE06": 0.34, "PBE0": 0.33}}, {"reaction": "Y_Hf(-1) + Y_Hf(0) → Y_Hf–Y_Hf(-1)", "binding_eV": {"HSE06": 0.14, "PBE0": 0.14}}, {"reaction": "Y_Hf(-1) + Y_Hf(-1) → Y_Hf–Y_Hf(-2)", "binding_eV": {"HSE06": -0.19, "PBE0": -0.19, "r2SCAN": -0.18, "r2SCAN_in_the_large_cell": -0.17}}], "by_fermi_level_in_HSE06": [{"fermi_level": "the host's own trapped hole's", "reaction": "Y_Hf(+1) + Y_Hf(+1) + e⁻ → Y_Hf–Y_Hf(+1)", "doubt": "Undecided, since in HSE06 it would move by -0.9 eV with the rearranged states that aren't counted.", "binding_eV": {"HSE06": 0.29}}, {"fermi_level": "mid-gap", "reaction": "Y_Hf(-1) + Y_Hf(-1) → Y_Hf–Y_Hf(-2)", "binding_eV": {"HSE06": -0.19}}, {"fermi_level": "the conduction band's bottom", "reaction": "Y_Hf(-1) + Y_Hf(-1) → Y_Hf–Y_Hf(-2)", "binding_eV": {"HSE06": -0.19}}], "between_neutral_defects_in_HSE06": {"binding_eV": {"HSE06": 0.34}, "with_their_carriers_in_the_crystal": []}, "further_apart_in_r2SCAN": {"charge": -2, "about": "Some pairings beyond nearest neighbours, on the nearest pair's kinds of site, each relaxed once at its spin, with no search. A negative energy means that it's bound more strongly.", "pairings": [{"sites_apart_Å": 4.54, "energy_above_the_nearest_pair_eV": {"r2SCAN": -0.06}}]}}, "stable_charges_in_HSE06": [1, 0, -1, -2], "charge_transition_levels": [{"transition": "(+1/0)", "above_valence_band_eV": {"HSE06": 0.34, "PBE0": 0.72}, "below_conduction_band_in_HSE06_eV": 5.35}, {"transition": "(0/-1)", "above_valence_band_eV": {"HSE06": 0.67, "PBE0": 1.04}, "below_conduction_band_in_HSE06_eV": 5.02}, {"transition": "(-1/-2)", "above_valence_band_eV": {"HSE06": 0.79, "PBE0": 1.18, "r2SCAN": 0.24, "r2SCAN_in_the_large_cell": 0.2}, "below_conduction_band_in_HSE06_eV": 4.89}], "parts_alone": {"Y_Hf": {"stable_charges_in_HSE06": [1, 0, -1], "charge_transition_levels": [{"transition": "(+1/0)", "above_valence_band_eV": {"HSE06": 0.25, "PBE0": 0.63}, "below_conduction_band_in_HSE06_eV": 5.44}, {"transition": "(0/-1)", "above_valence_band_eV": {"HSE06": 0.47, "PBE0": 0.85}, "below_conduction_band_in_HSE06_eV": 5.22}]}}, "states": [{"method": "HSE06", "charge": 1, "stable_for_fermi_levels_eV": [0.0, 0.34], "net_spin_μB": 1, "structure": "One Y lies 0.35 Å from a 7-fold site of Hf, with 7 O at 2.10 to 2.41 Å. One Y lies on a 7-fold site of Hf, with 7 O at 2.15 to 2.42 Å. Those two atoms are 3.53 Å apart. Of the host's other atoms, these have drawn together: O–O from 2.53 to 1.47 Å. Of the host's other atoms, these have drawn apart: Hf–O from 2.05 to 2.90 Å. Its largest moments, in μB, are 0.81 on O.", "energy_eV": {"HSE06": 23746.864}, "of_which_Kumagai_Oba_correction_eV": -0.073, "nearest_atoms": ["Y 1.13 -1.35 0.12", "Y -1.13 1.35 -0.12", "O 2.89 -2.29 0.78", "O 0.23 -2.77 -1.19", "O 2.17 0.46 -0.38", "O -3.04 0.39 -0.36", "O -0.11 -0.16 -1.41", "O -2.02 2.18 -1.99", "O 0.42 2.63 -1.12", "O 1.03 -0.53 2.24", "O -2.50 3.01 0.65", "O -0.21 -0.15 1.54", "O -0.15 2.56 1.63", "O -0.16 -2.81 1.54"], "next_state_found": {"method": "HSE06", "higher_by_eV": {"HSE06": 0.07}, "net_spin_μB": 1, "structure": "One Y lies 0.33 Å from a 7-fold site of Hf, with 7 O at 2.11 to 2.41 Å. One Y lies on a 7-fold site of Hf, with 7 O at 2.17 to 2.40 Å. Those two atoms are 3.56 Å apart. Of the host's other atoms, these have drawn together: O–O from 2.53 to 1.47 Å. Of the host's other atoms, these have drawn apart: Hf–O from 2.05 to 2.91 Å. Its largest moments, in μB, are 0.80 on O."}}, {"method": "HSE06", "charge": 0, "stable_for_fermi_levels_eV": [0.34, 0.67], "net_spin_μB": 0, "structure": "One Y lies 0.32 Å from a 7-fold site of Hf, with 7 O at 2.11 to 2.40 Å. One Y lies on a 7-fold site of Hf, with 7 O at 2.15 to 2.46 Å. Those two atoms are 3.60 Å apart. Of the host's other atoms, these have drawn together: O–O from 2.53 to 1.47 Å. Of the host's other atoms, these have drawn apart: Hf–O from 2.05 to 2.92 Å.", "energy_eV": {"HSE06": 23747.206}, "of_which_Kumagai_Oba_correction_eV": 0, "nearest_atoms": ["Y 1.15 -1.38 0.11", "Y -1.15 1.38 -0.11", "O 2.94 -2.32 0.74", "O 0.28 -2.82 -1.21", "O 2.22 0.41 -0.39", "O -2.98 0.28 -0.43", "O -2.40 3.00 0.65", "O -1.97 2.11 -2.05", "O 0.46 2.59 -1.14", "O 1.05 -0.58 2.22", "O -0.19 -0.18 1.53", "O -0.07 -0.20 -1.42", "O -0.04 2.51 1.62", "O -0.12 -2.85 1.52"], "next_state_found": {"method": "HSE06", "higher_by_eV": {"HSE06": 0.14}, "net_spin_μB": 0, "structure": "One O lies between the sites, with 1 O at 1.46 Å and 3 Hf at 2.06 to 2.84 Å. One Y lies on a 7-fold site of Hf, with 7 O at 2.17 to 2.33 Å. One Y lies on a 7-fold site of Hf, with 6 O at 2.15 to 2.30 Å. A 3-fold site of O is empty, 1.04 Å from the O, 4.55 Å from the Y and 2.11 Å from the Y."}}, {"method": "HSE06", "charge": -1, "stable_for_fermi_levels_eV": [0.67, 0.79], "net_spin_μB": 1, "structure": "One Y lies on a 7-fold site of Hf, with 7 O at 2.17 to 2.30 Å. One Y lies on a 7-fold site of Hf, with 7 O at 2.16 to 2.33 Å. Those two atoms are 3.60 Å apart. Its largest moments, in μB, are 0.83 on O.", "energy_eV": {"HSE06": 23747.874}, "of_which_Kumagai_Oba_correction_eV": 0.233, "nearest_atoms": ["Y -0.26 -1.16 1.35", "Y 0.26 1.16 -1.35", "O 1.44 -0.53 -1.98", "O 1.67 -2.12 1.59", "O 2.13 2.22 -0.96", "O -0.47 2.65 -2.79", "O -0.90 -2.65 -0.17", "O -1.36 -2.70 2.56", "O 1.13 0.50 0.71", "O 0.58 -0.40 3.31", "O -1.84 0.10 2.39", "O -1.40 -0.04 -0.30", "O -0.89 2.70 -0.06", "O -0.92 0.01 -3.00"], "next_state_found": {"method": "HSE06", "higher_by_eV": {"HSE06": 0.05}, "net_spin_μB": 1, "structure": "One Y lies on a 7-fold site of Hf, with 7 O at 2.16 to 2.40 Å. One Y lies on a 7-fold site of Hf, with 7 O at 2.16 to 2.35 Å. Those two atoms are 3.46 Å apart. Its largest moments, in μB, are 0.81 on O."}}, {"method": "HSE06", "charge": -2, "stable_for_fermi_levels_eV": [0.79, 5.69], "net_spin_μB": 0, "structure": "One Y lies on a 7-fold site of Hf, with 7 O at 2.16 to 2.34 Å. One Y lies on a 7-fold site of Hf, with 7 O at 2.17 to 2.35 Å. Those two atoms are 3.44 Å apart.", "energy_eV": {"HSE06": 23748.667}, "of_which_Kumagai_Oba_correction_eV": 0.654, "nearest_atoms": ["Y 1.11 -1.30 0.21", "Y -1.11 1.30 -0.21", "O 2.95 -2.37 0.54", "O -2.97 0.23 -0.54", "O 2.29 0.37 -0.53", "O -2.32 2.94 0.53", "O -0.48 -0.16 1.35", "O 0.38 -2.83 -1.27", "O -1.92 2.02 -2.21", "O 1.92 -0.56 2.21", "O 0.52 2.53 -1.27", "O -0.01 -0.24 -1.53", "O -0.07 -2.89 1.44", "O 0.07 2.44 1.47"], "next_state_found": {"method": "HSE06", "higher_by_eV": {"HSE06": 0.09}, "net_spin_μB": 0, "structure": "One Y lies on a 7-fold site of Hf, with 7 O at 2.14 to 2.33 Å. One Y lies on a 7-fold site of Hf, with 7 O at 2.17 to 2.36 Å. Those two atoms are 3.46 Å apart."}}], "search": {"charges_tried": [-4, -3, -2, -1, 0, 1, 2], "r2SCAN_relaxations_in_the_small_cell": 369, "r2SCAN_relaxations_in_the_main_cell": 31, "HSE06_relaxations": 42}, "host_crystal": {"lattice": "relaxed in r²SCAN", "primitive_cell_Å": ["5.1140 0.0000 -0.0063", "0.0000 5.1815 0.0000", "-0.8642 0.0000 5.2243"], "atoms_Å": ["Hf 0.8923 0.2168 1.5230", "Hf 3.3574 4.9648 3.6950", "Hf 3.7896 2.8075 1.0828", "Hf 0.4602 2.3740 4.1351", "O -0.1845 3.8465 2.7241", "O 4.4343 1.3350 2.4938", "O 4.0022 1.2557 5.1060", "O 0.2476 3.9258 0.1120", "O 1.6318 0.8613 3.4243", "O 2.6180 4.3202 1.7937", "O 2.1859 3.4521 4.4058", "O 2.0639 1.7294 0.8121"], "static_permittivity_in_r2SCAN_xx_yy_zz": [19.8, 18.3, 15.0], "supercells": {"small": {"atoms": 96, "nearest_image_Å": 10.6}, "main": {"atoms": 144, "nearest_image_Å": 12.4, "matrix": [[-1, 2, -1], [1, 2, 1], [2, -1, -1]], "k_point": [0.23, -0.23, -0.208]}, "large": {"atoms": 288, "nearest_image_Å": 15.9}}}, "notes_on_the_results": {"notes_with_values_in_HSE06_unless_they_name_another_method": ["Y_Hf–Y_Hf(+1) has more bonds between the host's anions than at -2, so its further holes may be held by the rearranged host as much as by the defect.", "Y_Hf–Y_Hf(+1) has a state in which atoms of the host have joined or left their sites to take the further holes, which isn't counted. It would lie under the less positive charges for a Fermi level below 0.87 eV. The state that is given lies 0.82 eV above it.", "Y_Hf–Y_Hf(+2) has a state in which atoms of the host have joined or left their sites to take the further holes, which isn't counted. It would lie under the less positive charges for a Fermi level below 0.63 eV.", "Y_Hf(+1) has a state in which atoms of the host have joined or left their sites to take the further holes, which isn't counted. It would lie under the less positive charges for a Fermi level below 0.79 eV. The state that is given lies 0.87 eV above it.", "Y_Hf(+2) has a state in which atoms of the host have joined or left their sites to take the further holes, which isn't counted. It would lie under the less positive charges for a Fermi level below 0.56 eV.", "In HSE06 the host traps a hole by itself, 0.10 eV from the band's edge, so a further one that a defect holds no more than 0.05 eV deeper isn't counted."]}, "run_times": ["search of many r²SCAN relaxations, four at a time, in the small cell, 8 runs (96 atoms): 1,150 to 3,950 s each on 16 vCPUs (AMD EPYC).", "r²SCAN relaxation, in the main cell, 33 runs: 79 to 698 s each on 8 vCPUs (AMD EPYC, Intel Xeon).", "HSE06 band edges, in the primitive cell (12 atoms): 17 s on 32 vCPUs (AMD EPYC).", "r²SCAN band edges, in the primitive cell, 2 runs (12 atoms): 8 to 42 s each on 32 vCPUs (AMD EPYC).", "HSE06 relaxation, in the main cell, 43 runs: 7 to 75 s each on one H100.", "r²SCAN relaxation, in the large cell: 94 s on 32 vCPUs (AMD EPYC).", "r²SCAN relaxation, in the large cell, 5 runs: 6 to 19 s each on one H100.", "PBE0 relaxation, in the main cell, 6 runs: 6 to 21 s each on one H100.", "PBE0 band edges, in the primitive cell (12 atoms): 15 s on 32 vCPUs (AMD EPYC)."]}